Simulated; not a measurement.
{"step": "AlClI3* → AlI3* + Cl*", "face": "RhAl(110)", "about": "Part of a network of reactions for the thermal atomic layer deposition of RhAl on itself. The slab was cut from the crystal at rev-vdW-DF2's lattice (a = 2.990 Å), and is 6.4 Å thick, with its lowest 50% of atoms held and Al and Rh outermost. In rev-vdW-DF2 it had the lowest surface energy of 8 endings of 5 low-index faces that aren't polar, each in its smallest cell, at chemical potentials midway between those of the film's equilibria with its two neighbouring solids. In rev-vdW-DF2's tests of this slab with Cl, CO and an adatom, a finer k-mesh than the energies' moved an energy of adsorption by up to 0.04 eV (2.3%), a wider cell (where the site was the same) by 0.009 eV (0.5%), and more held layers by 0.06 eV (3.7%), where the percentages are of those energies' mean size.", "method": "Plane-wave PAW DFT in our DFT code. rev-vdW-DF2 made the structures and vibrations, from starts that learned potentials proposed, and r²SCAN+rVV10, optB88-vdW and RPBE are single points on those structures. optB88-vdW is close kin to rev-vdW-DF2, so their agreement shows little, and RPBE has no dispersion, so it binds large fragments too weakly. A star marks what is adsorbed. Each fragment is alone in its cell on a clean face, where a film that grows is crowded and rough. Energies are electronic, with no zero-point energy unless they say so. The slab is Al32Rh32, with its lowest 32 atoms held, in a cell of 1.01 nm² by 25 Å, with a dipole correction. Its k-mesh is 2×2 shifted for structures and 3×3 for energies, which are extrapolated from a Gaussian smearing of 0.2 eV. Each energy had a search for lower electronic states. rev-vdW-DF2's also tested for a magnet, and the other methods have spin only where it found one. Wavenumbers are with the slab held still, so by the reduced mass the stretch of a bond to one of its atoms is too low, by up to about half where that atom is much the lighter. Reactants and products are each at their lowest found, and apart, from runs that aren't among those timed here. For a metal complex that any cycle doses, a whole silane, H2, O2, O3 and N2O, that is only among the forms in which it lands from the gas. Atoms count as bonded within 1.22 times the sum of their covalent radii plus 0.1 Å, and hollows of different stacking aren't told apart.", "search": "The learned potential PET-MAD began 36 scans and 80 guesses with the bonds half made, and refined the lowest. Another learned potential climbed from 32 copies of the lowest tops. DFT tried 3 of the lowest paths, and a lower one may exist. Moves between sites and conformers are taken to be faster than the step. One calculator jumped between all these structures, which is the likely cause of any warning on its trajectory's energy.", "known_errors": ["Against 15 barriers of small molecules on Ru, Rh, Ir and NiAl, derived from measurements (three are those of functionals that match molecular beams, one of them RPBE), the mean absolute error was 0.41 eV (46% of the mean size) in rev-vdW-DF2, 0.50 (55%) in r²SCAN+rVV10, 0.35 (39%) in optB88-vdW and 0.16 (18%) in RPBE. On average rev-vdW-DF2 put the 7 from the gas 0.56 eV (77%) too low, the 5 splittings on the surface 0.29 eV (31%) too low and the 3 recombinations 0.28 eV (22%) too high. In rev-vdW-DF2, 29 differences between them of over 0.2 eV (0.87 on average) were 58% off, and 86% had the right sign. So rev-vdW-DF2 missed our pass mark (0.2 eV and 25%, with differences under 50% off and 85% right in sign). RPBE met it. Trends between faces are barely tested. No measured case had a halogen, a precursor or a large ligand, or was on Mo or a silicide.", "In all 26 whole reactions that were checked against tabulated enthalpies (of metal halides, carbonyls and RuO₄), all four methods put the way from the gaseous precursor to the film too far uphill, by a mean 1.6 to 1.9 eV a molecule (47% to 57% of the mean size). Their spread doesn't show this error, and how it's shared among the steps is unknown.", "A random 162 steps were searched again on PET-MAD alone, about three times as hard and from another seed. In rev-vdW-DF2 its top was over 0.1 eV lower (about 14% of a typical barrier) in 24, and that much higher in 11. Only 10 of the lower ones were converged saddles that lead to the products, and those were at most 0.5 eV lower.", "As a test of the program alone, VASP made r²SCAN+rVV10 single points on the same structures for 1099 steps of smaller fragments without spin. Its barriers differed from our DFT code's by a mean 0.004 eV (0.6% of their mean size), and by at most 0.03."], "outcome": "On the lowest proposed path DFT couldn't converge this step's saddle, so the barrier is only an estimate, which may be too high or too low. The top is no stationary point: DFT relaxed it with its reacting coordinates held where PET-MAD's path was highest, and with springs on any other bond within the adsorbate that was about to part. ", "reaction_energy_eV": {"rev-vdW-DF2": -0.4, "r²SCAN+rVV10": -0.4, "optB88-vdW": -0.34, "RPBE": -0.19, "range": "0.21 eV, 63% of their mean size (0.06 eV without RPBE)", "signs": "agree"}, "in_rev-vdW-DF2": {"apart": {"AlClI3*": "I to 1 Rh (×2); I to 1 Al and 2 Rh", "AlI3*": "Al to 2 Al and 1 Rh; I to 1 Rh (×3)", "Cl*": "Cl to 1 Al and 2 Rh"}, "at_the_top": {"bonds_to_the_slab_Å": {"Al1–Rh(s)": [2.6, 2.76], "Al1–Al(s)": [2.63], "I3–Rh(s)": [2.82, 2.95], "I3–Al(s)": [2.9], "I4–Rh(s)": [2.8, 3.11], "I4–Al(s)": [2.93], "I5–Rh(s)": [2.78], "I5–Al(s)": [2.87]}, "own_bonds_Å": {"Al1–Cl2": 2.39, "Al1–I3": 3.13, "Al1–I4": 3.13, "Al1–I5": 3.13}, "bader_charge_e": -0.7, "bader_charges_e": {"Al1": 1.23, "Cl2": -0.75, "I3": -0.37, "I4": -0.38, "I5": -0.42}, "work_function_eV": {"clean": 5.05, "with_it": 4.64}, "d_band_centre_of_the_bonded_atoms_when_clean_eV": -1.61, "largest_move_of_a_slab_atom_Å": 0.34, "wavenumbers_cm-1": "67i 39i 13i 29 49 53 59 72 91 102 106 113 134 216 248", "structure_Å": "Al1 0.00 0.00 1.98; Cl2 -2.37 -0.09 2.30; I3 2.78 1.41 2.33; I4 -0.38 -3.08 2.37; I5 -0.78 3.00 2.38; Al(s) -1.08 0.68 -0.32; Rh(s) -0.17 -1.79 -0.11; Rh(s) 1.50 0.62 -0.06; Al(s) 4.22 0.54 -0.03; Rh(s) 3.25 3.00 -0.11; Al(s) 0.77 -4.25 -0.06; Rh(s) -1.85 -4.21 -0.12; Al(s) 0.70 3.10 -0.07; Rh(s) -1.91 3.12 -0.15"}}, "notes": ["Past the top further bonds part, to give AlI* + Cl* + 2 I*, so the path doesn't end at the equation's products, and any backward rate follows only from detailed balance."], "run_times": ["a search for a fragment's poses with the learned potential PET-MAD (69 atoms): 476 s on 16 vCPUs (AMD EPYC).", "a search for a step's saddles with the learned potential PET-MAD (69 atoms): 2,042 s on 16 vCPUs (AMD EPYC).", "rev-vdW-DF2 search for a saddle and its ends in our DFT code, with the learned potential PET-MAD choosing the steps (69 atoms): 2,521 s on 16 vCPUs (AMD EPYC).", "rev-vdW-DF2 relaxation of a slab in our DFT code (64 atoms): 21 s on 16 vCPUs (AMD EPYC).", "rev-vdW-DF2 single point on a slab in our DFT code, with a search for lower electronic states, 3 runs (64 to 69 atoms): 12 to 348 s each on 16 vCPUs (AMD EPYC, Intel Xeon).", "r²SCAN+rVV10 single point on a slab in our DFT code, with a search for lower electronic states, 2 runs (64 to 69 atoms): 72 to 93 s each on 16 vCPUs (AMD EPYC).", "optB88-vdW single point on a slab in our DFT code, with a search for lower electronic states, 2 runs (64 to 69 atoms): 21 to 28 s each on 16 vCPUs (AMD EPYC).", "RPBE single point on a slab in our DFT code, with a search for lower electronic states, 2 runs (64 to 69 atoms): 18 to 70 s each on 16 vCPUs (AMD EPYC, Intel Xeon).", "searches for saddles and their ends with a learned potential, and not DFT (69 atoms): 8 s on one shared H100.", "rev-vdW-DF2 force constants of an adsorbate by finite differences in our DFT code (69 atoms): 663 s on 16 vCPUs (Intel Xeon)."]}